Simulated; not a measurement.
{"formula": "CdZn2Te3", "space_group": "Cc", "property": "orbital make-up of the electronic states", "method": {"name": "r²SCAN+rVV10, with Löwdin's projections of the states", "program": "our DFT code", "known_error": "In our tests on 61 crystals, our DFT code and VASP agreed within 0.05 eV on a centre and 1 point on a share nine times in ten, but another choice of orbitals often changes a share by 10 to 60% of itself, and typically moves a centre by 0.1 eV, or by 0.3 for an early metal's d and 0.7 for a metal's p."}, "notes": ["Our DFT code projects the states on free atoms' orbitals, made orthogonal by Löwdin's method, and our own script averages over energy, so counts and shares are approximate.", "A shell's centre is the mean energy of the middle 80% of its filled states, over all its element's atoms, and its marks are the means around their 10% and 90% points. Its count includes its share of the bonds, so a formally empty shell has one too.", "In our tests against measurement (in arXiv:1505.05245 and arXiv:2007.11150), r²SCAN put the d states of Zn and Cd 1.6 to 3.2 eV too high.", "Energies are from the valence-band top, and states are counted down to −17 eV. A shell may have gaps between its marks, so its centre is a mean and needn't be a level. Weight in a distant band can pull a mark far out, and the centre too.", "The shares of the highest filled and the lowest empty state are means over any states that are degenerate with them. Those within 0.3 eV can differ, since a flatter band nearby can outweigh that state.", "These states are calculated without spin–orbit coupling, which would split Te 5p.", "The remaining notes are on the crystal's structure and ground state.", "The gap in r²SCAN+rVV10 is typically 20 to 30% too narrow, by our tests.", "With spin–orbit coupling a gap in r²SCAN+rVV10 is usually too narrow, so it needn't be nearer the real one than the gap without."], "caution": "Some of these results are doubtful; see the notes after them.", "structure": {"cell": {"a": 7.615, "b": 13.228, "c": 7.598, "beta": 109.17}, "sites": [["Cd", "4a", 0, 0.0861, 0], ["Zn", "4a", 0.0007, 0.417, 0.0018], ["Zn", "4a", 0.001, 0.2541, 0.5027], ["Te", "4a", 0.1093, 0.4182, 0.3698], ["Te", "4a", 0.1332, 0.2599, 0.8716], ["Te", "4a", 0.1359, 0.0926, 0.3903]], "relaxed_in": "r²SCAN+rVV10", "starting_structure": "a calculated one from the Alexandria database"}, "values": {"filled_shells": {"Cd 4d": {"electrons_per_atom": 10.0, "centre_eV": -8.41, "lower_mark_eV": -8.6, "upper_mark_eV": -8.3}, "Zn 3d": {"electrons_per_atom": 10.0, "centre_eV": -6.85, "lower_mark_eV": -7.0, "upper_mark_eV": -6.7}, "Te 5s": {"electrons_per_atom": 1.9, "centre_eV": -11.06, "lower_mark_eV": -11.6, "upper_mark_eV": -7.7}, "Te 5p": {"electrons_per_atom": 5.1, "centre_eV": -2.31, "lower_mark_eV": -5.0, "upper_mark_eV": -0.8}}, "shares_within_0.3_eV_of_the_valence_band_top_percent": {"Te 5p": 92, "Zn 3d": 3, "Cd 4d": 1, "the rest": 3}, "shares_within_0.3_eV_of_the_conduction_band_bottom_percent": {"Te 5s": 28, "Te 5p": 9, "the rest": 63}, "shares_of_the_highest_filled_state_percent": {"Te 5p": 93, "Zn 3d": 3, "Cd 4d": 1, "the rest": 2}, "shares_of_the_lowest_empty_state_percent": {"Te 5s": 32, "the rest": 68}}, "ground_state": {"method": "r²SCAN+rVV10", "program": "our DFT code", "energy_above_hull_meV_per_atom": 5, "magnetic_order": "none"}, "notes_on_the_results": {"notes": ["At the conduction-band bottom the band is so light that few k-points lie near it, so the shares within 0.3 eV of it may be off by 10 points.", "The rest of the states lies in shells that aren't named, such as most elements' outer s, or in no orbital, as between the atoms. At the conduction-band bottom it is so large that the named shells are a poor description. Most metals' empty p shells aren't projected on, so their neighbours' counts and shares take in part of that weight."]}, "run_times": {"this_property": ["Our DFT code, r²SCAN+rVV10 single point with density of states (12 atoms, 4×4×4 k-mesh, 648-point k-mesh for the density of states): 66 s on 16 vCPUs (AMD EPYC)."]}}